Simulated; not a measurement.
{"formula": "SrSnB12", "space_group": "Fm-3m", "property": "electric field gradients and quadrupole couplings", "method": {"name": "r²SCAN", "program": "dft", "known_error": "In our tests on 74 crystals, 83 quadrupole couplings of various elements lay typically 10% from the measured ones, and within 25% four times in five, though small ones can be far off."}, "notes": ["The gradients are for atoms at rest. Vzz is the tensor's principal value of largest size. A coupling is the size of eQVzz/h, for the isotope's tabulated quadrupole moment Q (Stone, IAEA, INDC(NDS)-0833, 2021).", "Spin–orbit coupling is left out, which can move the gradients at and beside Sn. In our tests it moved some heavy elements' by next to nothing, and Bi's in Bi₂Se₃ by over half."], "values": {"sites": {"Sr": {"Vzz_1e21_V_per_m2": 0.0}, "Sn": {"Vzz_1e21_V_per_m2": 0.0}, "B": {"Vzz_1e21_V_per_m2": -1.22, "asymmetry": 0.07, "Vzz_axis": "along ⟨100⟩ (towards a neighbouring B)", "isotope": "11B", "quadrupole_coupling_size_MHz": 1.19, "highest_NQR_line_MHz": 0.597}}}, "structure": {"cell": {"a": 8.382}, "sites": [["Sr", "4a", 0, 0, 0], ["Sn", "4b", 0.5, 0.5, 0.5], ["B", "48g", 0.1015, 0.25, 0.25]], "relaxed_in": "r²SCAN", "starting_structure": "a calculated one from the Alexandria database"}, "ground_state": {"method": "r²SCAN", "program": "dft", "energy_above_hull_meV_per_atom": 102, "magnetic_order": "none"}, "notes_on_the_results": {"notes": ["Among the atoms of B, Vzz lies along 3 different directions.", "By Löwdin's projections, B's p orbital along the axis of Vzz holds 0.93 electrons, and the two across it 0.77 each on average. These counts move charge from anions to cations, so they compare only between sites with like neighbours, and to about 0.03 electron. In our tests an imbalance of under 0.2 electron followed the gradient poorly.", "The remaining notes are on the crystal's structure and ground state.", "At its size, the gap in r²SCAN is typically 20 to 40% too narrow, by our tests, and can be under half the real one."]}, "run_times": {"this_property": ["r²SCAN single point with electric field gradients (14 atoms, 7×7×7 k-mesh): 3 s on 4 vCPUs (AMD EPYC).", "r²SCAN single point (14 atoms, 7×7×7 k-mesh): 5 s on 4 vCPUs (AMD EPYC).", "Together these used 32 vCPU-seconds."]}}